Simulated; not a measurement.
{"formula": "GdC2", "space_group": "I4/mmm", "property": "relaxed structure and ground state", "method": {"name": "rev-vdW-DF2", "program": "VASP 6.6.1", "in_general": "The crystal is relaxed with density functional theory in VASP, a plane-wave PAW code, using rev-vdW-DF2, a nonlocal van der Waals functional, with spin. DFT starts from a learned potential's guess (PET-MAD or PET-OMat) where that lies near the starting structure, and from the starting structure too where the guess goes far. A few collinear magnetic orders are tried wherever a moment survives, and the relaxation keeps the starting symmetry unless such an order lowers it. All this is at 0 K, for perfectly ordered crystals, without zero-point energy, spin–orbit coupling or a Hubbard U. VASP gives the energies, forces and stresses, and our own optimiser moves the atoms and the cell, with the stress corrected for the finite cutoff."}, "structure": {"cell": {"a": 3.707, "c": 6.258}, "sites": [["Gd", "2a", 0, 0, 0], ["C", "4e", 0, 0, 0.3963]], "relaxed_in": "rev-vdW-DF2", "starting_structure": "a calculated one from the Materials Project", "before_relaxation": {"space_group": "I4/mmm", "cell": {"a": 3.723, "c": 6.265}, "sites": [["Gd", "2a", 0, 0, 0], ["C", "4e", 0, 0, 0.3968]]}}, "values": {"volume_Å3_per_atom": 14.33, "density_g_per_cm3": 7.0, "formation_energy_eV_per_atom": -0.278, "band_gap_eV": 0.0, "magnetic_order": "antiferromagnetic", "net_spin_moment_μB_per_formula_unit": 0.0, "largest_atomic_spin_moment_μB": 6.81}, "notes_on_the_results": {"notes": ["Relaxed GdC₂: space group I4/mmm, 3 atoms in the primitive cell, 14.33 Å³ per atom, 7.00 g/cm³", "Neighbours: Gd has 10 C (2 at 2.48 and 8 at 2.70 Å) and 4 Gd at 3.71 Å. C has 1 C at 1.30 Å and 5 Gd (1 at 2.48 and 4 at 2.70 Å).", "Formation energy: −0.278 eV per atom, from hcp Gd (space group P6_3/mmc, antiferromagnetic in rev-vdW-DF2, unlike the real metal) and graphite (space group P6_3/mmc).", "Magnetism: antiferromagnetic, with no net moment. Spins are parallel out to 3.71 Å, and opposed in all of the Gd–Gd pairs at 4.08 Å and in none at 5.24 Å. The spins form alternating (001) layers, 3.1 Å apart. The moments within atomic spheres, whose radii are about 0.4 of each atom's shortest bond and so grow with it, are Gd ±6.81 μB.", "This is the lowest state found from seven collinear starts. On the structure relaxed from parallel spins, rougher runs with fewer k-points give the states these energies in meV per Gd, by the share of Gd–Gd pairs that are opposed: this order (none at 3.71 Å, all at 4.08 Å and none at 6.25 Å), −15.1; half at 3.71 Å, half at 4.08 Å and all at 6.25 Å, −7.5; half at 3.71 Å, half at 4.08 Å and none at 6.25 Å, −5.0; none at 3.71 Å, half at 4.08 Å and all at 6.25 Å, −1.2; all at 3.71 Å, half at 4.08 Å and none at 6.25 Å, −0.6; parallel, 0. With each relaxed and with the full k-points, this state lies 14.0 meV per Gd below parallel spins. The list leaves out further states, from +2.6 up.", "Band gap (rev-vdW-DF2): none, so it is a metal. The density of states at the Fermi level, averaged over about 0.1 eV, is 0.34 per eV per atom."]}, "run_times": {"this_calculation": ["VASP, rev-vdW-DF2 single point, 9 runs (spin-polarised): from 23 s (3 atoms, 5×5×5 k-mesh, light settings) to 4.1 min (6 atoms, 1,176 k-points) on 16 vCPUs, summing to 16 min.", "The learned potential PET-OMat, finite-difference Hessian to precondition DFT's relaxation, 4 runs: from 9 s (3 atoms) to 12 s (6 atoms) on 4 vCPUs (Intel Xeon), summing to 43 s.", "VASP, rev-vdW-DF2 relaxation, 4 runs (spin-polarised, 3 steps): from 2.1 min (3 atoms, 432 k-points) to 9.3 min (6 atoms, 1,176 k-points) on 16 vCPUs, summing to 19 min.", "VASP, rev-vdW-DF2 single point with band energies (6 atoms, 1,176 k-points, bands at 144 k-points, spin-polarised): 3.9 min on 16 vCPUs (AMD EPYC).", "Together these used 11 vCPU-hours."]}}